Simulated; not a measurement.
{"formula": "La2SnS5", "space_group": "Pbam", "property": "point defect", "of": {"defect": "Sn on S's site", "site": ["S", "4g", 0.1867, 0.0697, 0]}, "method": {"name": "DD-RSH-CAM supercell at one k-point, with the atoms held where r²SCAN left them after a search in PBEsol, and corrected for its size", "program": "VASP 6.6.1, with our DFT code for the band gap and the permittivities, and pydefect 0.10.1 for the correction"}, "notes": ["Charges from +4 to −2 were calculated, in a supercell of 64 atoms whose images lie 11.3 Å apart. There, at one mean-value k-point, away from Γ, VASP relaxed 25 defect structures with PBEsol, and then, with r²SCAN, the best at each charge that the defect held. A relaxation stops, often at its first step in the second functional, once it is predicted to gain under 4 meV more in the first or 8 meV in the second, and that gain is counted. One that runs out of steps may have up to 50 meV left. The size correction (after Kumagai and Oba) uses a static permittivity of 22 to 27 by axis, from our DFT code's perturbation theory with r²SCAN. That functional gives this crystal a direct gap of only 0.31 eV, so the permittivity is a rough one, from a coarse k-mesh that avoids the points of high symmetry. Of three sites it is on the one that is lowest at a charge of −2, by 1.31 and 1.45 eV in PBEsol. Its other charges were started only there, and on another site its levels may differ."], "caution": "Some of these results are doubtful; see the notes after them.", "structure": {"cell": {"a": 7.978, "b": 11.352, "c": 4.024}, "sites": [["La", "4g", 0.0742, 0.3312, 0], ["Sn", "2b", 0, 0, 0.5], ["S", "2d", 0, 0.5, 0.5], ["S", "4g", 0.1867, 0.0697, 0], ["S", "4h", 0.1431, 0.7987, 0.5]], "relaxed_in": "r²SCAN", "starting_structure": "a calculated one from the Materials Project"}, "values": {"host_band_gap_eV": 0.64, "stable_charges": null, "transition_levels": [{"charges": "+4/+3", "above_valence_band_eV": 0.22, "below_conduction_band_eV": 0.42}, {"charges": "+3/+2", "above_valence_band_eV": 0.38, "below_conduction_band_eV": 0.26}, {"charges": "+2/+1", "above_valence_band_eV": null, "below_conduction_band_eV": null}, {"charges": "+1/0", "above_valence_band_eV": null, "below_conduction_band_eV": null}]}, "ground_state": {"method": "r²SCAN", "program": "our DFT code", "energy_above_hull_meV_per_atom": 0, "magnetic_order": "none"}, "notes_on_the_results": {"notes": ["Those differ slightly, which adds to the error of any difference between the runs, and can by itself fail a check.", "VASP then ran DD-RSH-CAM on five of the defect's structures and on the perfect cell, with the atoms held. Those are the states that were stable in r²SCAN or might become so, and the hybrid hasn't tested any other charge. The valence-band top is the perfect cell's highest level, moved by r²SCAN's step from its k-point to the true top, and the gap of 0.6 eV is DD-RSH-CAM's by our DFT code. These values leave out spin–orbit coupling, which hardly changes the ground state's gap. DD-RSH-CAM's share of exact exchange falls from 100% at short range to 10% at long range, which is the inverse of the crystal's electronic permittivity, and is half way between at 0.4 Å.", "As the Fermi level rises through the gap, the defect's charge seems to go from +4 to +3, then +2, then +1, then 0. (+4/+3) lies 0.22 eV above the valence-band top and 0.42 eV below the conduction-band bottom. (+3/+2) lies 0.38 eV above the valence-band top and 0.26 eV below the conduction-band bottom. (+2/+1) isn't settled: at a charge of +1, not every starting structure settled in the search for a distortion that traps its electron. (+1/0) isn't settled: at a charge of +1, not every starting structure settled in the search for a distortion that traps its electron. It isn't known whether the defect can turn negative.", "Counting from the valence-band top, the study from r²SCAN's energies, in HSE06's gap of 0.6 eV, has (+4/+3) at 0.15 eV; (+3/+2) at 0.33 eV; (+2/0) at 0.57 eV. That puts (+4/+3) 0.44 eV, (+3/+2) 0.26 eV and (+2/0) 0.03 eV below HSE06's conduction-band bottom.", "At a charge of +2, it has 2 S at 2.55 to 2.71 Å, 1 Sn at 2.94 Å and 3 La at 3.22 to 3.49 Å, where S had 2 Sn at 2.63 Å and 3 La at 3.10 to 3.31 Å (of which 1 Sn is now 3.55 Å away), and lies 0.5 Å off the site. At a charge of +3, with one unpaired electron and 47% of the atoms' spin on one Sn, it has 2 S at 2.59 Å and 2 La at 3.26 to 3.36 Å, where S had 2 Sn at 2.63 Å and 3 La at 3.10 to 3.31 Å (of which 1 La is now 3.41 Å away and 2 Sn are now 3.32 to 3.38 Å away), and lies 0.4 Å off the site. At a charge of +4, it has 3 S at 2.47 to 2.87 Å and 1 La at 3.34 Å, where S had 2 Sn at 2.63 Å and 3 La at 3.10 to 3.31 Å (of which 2 La are now 3.47 to 3.54 Å away and 2 Sn are now 3.16 to 3.83 Å away), and lies 0.8 Å off the site.", "That near the valence-band top, and at so high a charge, (+4/+3) may not lie in the gap at all, given the error of the correction for the cell's size.", "These further numbers aren't settled. By DD-RSH-CAM's own states, at +4, +3, +2, +1 and 0, the metastable (+1/0) lies 0.03 eV below the conduction-band bottom, (+2/0) lies 0.00 eV below the conduction-band bottom and (+2/+1) lies 0.03 eV inside the conduction band.", "No charge more positive than +4 was calculated, though it may reach one, so a level may be missing. Only the nearest neighbours are listed, so longer bonds may be left out.", "The charge +3 is stable by only 0.08 eV, which is within this method's error, so it may not be stable at all.", "The remaining notes are on the crystal's structure and ground state.", "In r²SCAN, a gap as narrow as this crystal's is often half the real one, or less."], "on_the_method": {"known_error": "This sort of defect wasn't checked systematically, but donors' levels deeper than 0.1 eV were 0.4 eV from measured ones on average, and anion vacancies' 0.2 eV."}}, "run_times": {"this_property": ["Our DFT code, r²SCAN DFPT permittivity and Born charges with their ground state (16 atoms, 120 k-points, further k-points of its own for the field's response): 93 s on 16 vCPUs (AMD EPYC).", "Our DFT code, RPA@r²SCAN dielectric matrix at one q-point with its ground state (16 atoms, 2 k-points, 1,521 empty bands, 150 eV screening cutoff): 37 s on 16 vCPUs (AMD EPYC).", "Our DFT code, DD-RSH-CAM single point (16 atoms, 48 k-points): 2.2 min on 32 vCPUs (AMD EPYC).", "Our DFT code, DD-RSH-CAM's screened stand-in single point with band energies, 2 runs (16 atoms, 48 k-points): 2.3 min (bands at 1 k-point) and 2.7 min (bands at 4 k-points) on 32 vCPUs (AMD EPYC).", "Our DFT code, r²SCAN single point (16 atoms, 24 k-points): 13 s on 4 vCPUs (AMD EPYC).", "Our DFT code, HSE06 single point with band energies, 2 runs (16 atoms, 48 k-points): 2.0 min (bands at 1 k-point) and 2.6 min (bands at 4 k-points) on 32 vCPUs (AMD EPYC).", "Our DFT code, r²SCAN single point with band energies (16 atoms, 72 k-points, bands at 4 k-points): 24 s on 4 vCPUs (AMD EPYC).", "Our DFT code, r²SCAN DFPT permittivity and Born charges with their ground state (16 atoms, 30 k-points): 2.5 min on 16 vCPUs (AMD EPYC).", "Our DFT code, r²SCAN DFPT Γ-point phonons with their ground state (16 atoms, 30 k-points): 21 min on 16 vCPUs (AMD EPYC).", "pydefect, finite-size charge corrections, 33 runs: 2 to 3 s each on 4 vCPUs (AMD EPYC), summing to 80 s.", "Its runs, timed or not, include those on the perfect crystal, and the semilocal search for the defect's structures."]}}